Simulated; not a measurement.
{"formula": "Ca2ScWO6", "space_group": "P2_1/c", "property": "band gap", "method": {"name": "HSE06, without phonons or spin–orbit coupling", "program": "dft", "known_error": "In our one test on a magnet of a 4d or 5d metal HSE06's gap was about 2 eV wider than the measured one, and in 44 magnetic insulators of 3d metals it missed by 0.7 eV on average."}, "notes": ["Those differ slightly, which adds to the error of any difference between the runs, and can by itself fail a check.", "The least direct gap is taken within one spin.", "Spin–orbit coupling, which is left out, may change this gap.", "An atomic sphere holds only a third to three quarters of a 4d or 5d ion's spin.", "Coordinates of k are in the reciprocal axes of the conventional cell.", "The remaining notes are on the crystal's structure and ground state.", "The gap in r²SCAN+U may be too narrow, but a U on Mo or W can also open a gap in a crystal that is really a metal.", "The magnetic orders were compared without spin–orbit coupling, which is strong on W, and can change which is lowest.", "r²SCAN+U can choose the wrong magnetic order, or give one to a crystal that really has none.", "A U can give moments to a compound with one d electron that really has none, as it does the metal SrVO₃, and VO₂, whose ions really pair."], "caution": "Some of these results are doubtful; see the notes after them.", "values": {"band_gap_eV": 0.99, "gap_type": "indirect", "valence_top_at": "zone-boundary point k = (0.5, 0, −1)", "conduction_bottom_at": "Γ", "least_direct_gap_eV": 1.19, "least_direct_gap_at": "zone-boundary point k = (0, 0, 0.5)", "band_gap_with_spin_orbit_eV": null, "sizes_of_the_largest_moments_within_atomic_spheres_μB": {"W": 0.42}}, "structure": {"cell": {"a": 5.461, "b": 5.633, "c": 9.631, "beta": 125.2}, "sites": [["Ca", "4e", 0.2435, 0.0533, 0.752], ["Sc", "2a", 0, 0, 0], ["W", "2d", 0.5, 0, 0.5], ["O", "4e", 0.1674, 0.1874, 0.4554], ["O", "4e", 0.2552, 0.7044, 0.4486], ["O", "4e", 0.3504, 0.0324, 0.2556]], "relaxed_in": "r²SCAN+U (U = 3 eV on W)", "starting_structure": "a calculated one from the Alexandria database"}, "ground_state": {"method": "r²SCAN+U", "program": "dft", "energy_above_hull_meV_per_atom": 18, "band_gap_eV": 1.04, "band_gap_with_spin_orbit_eV": 1.04, "magnetic_order": "ferromagnetic", "kind_of_order_is_decided_in_this_method": false}, "notes_on_the_results": {"notes": ["Both edges belong to the majority spin.", "HSE06 can hold up moments and open a false gap in a compound of a 4d or 5d metal that is really a metal, as many ruthenates and molybdates are.", "HSE06 with spin–orbit coupling isn't set up here for magnets. The change that the coupling makes in r²SCAN+U would leave a gap of 0.99 eV, but what it does to this partly filled shell there needn't hold in HSE06.", "The remaining notes are on the crystal's structure and ground state.", "The lowest calculated mixture of competing phases rests on the fitted energy of W, with which that metal's compounds are usually off by 0.1 eV for each of its atoms, and seldom by over 0.3. Alloys and other metal-rich compounds of W are left out in r²SCAN+U, and one of them might lower the mixture.", "The magnetic order is undecided, since the lowest states are too close to rank with confidence.", "The gap depends on the order: in r²SCAN+U and on the same k-points, another state, with opposed spins and no net moment, has a gap that is 0.32 eV wider."]}, "run_times": {"this_property": ["HSE06 single point with band energies (20 atoms, 36 k-points, bands at 6 k-points, spin-polarised): 85 s on 16 vCPUs (AMD EPYC).", "PBEsol+U single point, 2 runs (20 atoms, 12 k-points, spin-polarised): 10 to 12 s each on 4 vCPUs (AMD EPYC).", "PBEsol+U search for the lowest filling of the orbitals (20 atoms, 12 k-points, spin-polarised, light settings): 1.7 min on 4 vCPUs (AMD EPYC).", "HSE06 single point with band energies (20 atoms, 36 k-points, bands at 6 k-points, spin-polarised): 5.0 min on 16 vCPUs (AMD EPYC).", "Together these used 1.9 vCPU-hours."]}}